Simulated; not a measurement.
{"formula": "SrC2", "space_group": "C2/m", "property": "electric field gradients and quadrupole couplings", "method": {"name": "r²SCAN", "program": "dft", "known_error": "In our tests on 74 crystals, 83 quadrupole couplings of various elements lay typically 10% from the measured ones, and within 25% four times in five, though small ones can be far off."}, "notes": ["The gradients are for atoms at rest. Vzz is the tensor's principal value of largest size. A coupling is the size of eQVzz/h, for the isotope's tabulated quadrupole moment Q (Stone, IAEA, INDC(NDS)-0833, 2021). A site's number counts its element's sites in the structure's order.", "The remaining notes are on the crystal's structure and ground state.", "The gap in r²SCAN is typically 20 to 30% too narrow, by our tests."], "values": {"sites": {"Sr": {"Vzz_1e21_V_per_m2": 2.97, "asymmetry": 0.59, "Vzz_axis": "at 89° to its shortest bond (to C)", "isotope": "87Sr", "quadrupole_coupling_size_MHz": 21.9, "highest_NQR_line_MHz": 3.55}, "C1": {"Vzz_1e21_V_per_m2": -6.73, "asymmetry": 0.01}, "C2": {"Vzz_1e21_V_per_m2": -6.99, "asymmetry": 0.02}}}, "structure": {"cell": {"a": 7.624, "b": 4.094, "c": 7.809, "beta": 107.7}, "sites": [["Sr", "4i", 0.2058, 0, 0.2474], ["C", "4i", 0.0757, 0, 0.5606], ["C", "4i", 0.4567, 0, 0.0564]], "relaxed_in": "r²SCAN", "starting_structure": "a calculated one from the Alexandria database"}, "ground_state": {"method": "r²SCAN", "program": "dft", "energy_above_hull_meV_per_atom": 8, "magnetic_order": "none"}, "run_times": {"this_property": ["r²SCAN single point with electric field gradients (6 atoms, 324 k-points): 8 s on 4 vCPUs (Intel Xeon)."]}}